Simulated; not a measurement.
{"formula": "Sr3Nb2MoO9", "space_group": "P-3m1", "property": "orbital make-up of the electronic states", "method": {"name": "r²SCAN+U (U = 2.7 eV on Mo), with Löwdin's projections of the states", "program": "our DFT code", "known_error": "In our tests on eleven compounds of Cr to Ni, VASP's U, which acts on other orbitals than our DFT code's, gave the d states 1 to 9 points more of the valence edge, in one made the lowest empty state another band's, and moved the d states' centre up by up to 0.4 eV and the anion's p down by up to 0.6 in the five where those were compared, while another choice of orbitals often changes a share by 10 to 60% of itself."}, "notes": ["Our DFT code projects the states on free atoms' orbitals, made orthogonal by Löwdin's method, and our own script averages over energy, so counts and shares are approximate.", "A shell's centre is the mean energy of the middle 80% of its filled states, over all its element's atoms, and its marks are the means around their 10% and 90% points. Its count includes its share of the bonds, so a formally empty shell has one too.", "What a shell has below the lowest energy that is counted, as in the 2s bands of N, O and F, is left out, so its count can be short.", "Energies are from the Fermi level, and states are counted down to −12 eV. A shell may have gaps between its marks, so its centre is a mean and needn't be a level. Weight in a distant band can pull a mark far out, and the centre too.", "The U lowers the filled states of the shell that it acts on and raises the empty ones, so these figures depend on its size.", "Densities of states are of both spins, and are converged to about 5%, except beside narrow peaks and in dips. Those at the Fermi level are averaged over about 0.1 eV, so beside a steep edge they take in its tail.", "The rest of the states lies in shells that aren't named, such as most elements' outer s, or in no orbital, as between the atoms. Most metals' empty p shells aren't projected on, so their neighbours' counts and shares take in part of that weight.", "The empty d shell of Sr is projected on for the shares, and not for the counts.", "The d shell of Sr is wide enough to take in part of the neighbours' states, so its weight at the Fermi level can be too high.", "The remaining notes are on the crystal's structure and ground state.", "r²SCAN+U can choose the wrong magnetic order, or give one to a crystal that really has none."], "caution": "The crystal's structure or ground state is in some doubt; see the notes after the results.", "values": {"filled_shells": {"Nb 4d": {"electrons_per_atom": 2.8, "centre_eV": -6.5, "lower_mark_eV": -8.2, "upper_mark_eV": -0.9}, "Mo 4d": {"electrons_per_atom": 4.2, "centre_eV": -4.67, "lower_mark_eV": -7.9, "upper_mark_eV": -1.5}, "O 2p": {"electrons_per_atom": 5.1, "centre_eV": -5.8, "lower_mark_eV": -7.8, "upper_mark_eV": -4.2}}, "states_at_the_fermi_level_per_eV_per_atom": 0.14, "mean_states_per_eV_per_atom_in_ranges_from_the_fermi_level": {"−1.5 to 0 eV": 0.059, "−0.3 to 0 eV": 0.12, "0 to 0.3 eV": 0.13, "0 to 1.5 eV": 0.34}, "shares_at_the_fermi_level_percent": {"Nb 4d": 71, "O 2p": 14, "Mo 4d": 7, "Sr 4d": 4, "the rest": 3}, "states_at_the_fermi_level_per_eV_per_atom_of_its_element": {"Sr 4d": 0.03, "Nb 4d": 0.77, "Mo 4d": 0.16, "O 2p": 0.035}}, "structure": {"cell": {"a": 5.714, "c": 7.017}, "sites": [["Sr", "1a", 0, 0, 0], ["Sr", "2d", "1/3", "2/3", 0.3379], ["Nb", "2d", "1/3", "2/3", 0.8313], ["Mo", "1b", 0, 0, 0.5], ["O", "3e", 0.5, 0, 0], ["O", "6i", 0.1697, 0.8303, 0.673]], "relaxed_in": "r²SCAN+U (U = 2.7 eV on Mo)", "starting_structure": "a calculated one from the Alexandria database"}, "ground_state": {"method": "r²SCAN+U", "program": "our DFT code", "energy_above_hull_meV_per_atom": 52, "magnetic_order": "ferromagnetic"}, "notes_on_the_results": {"notes": ["Within 1.5 eV of the Fermi level the density of states, per eV and atom and averaged over about 0.1 eV, is highest (0.60) at +1.25 eV. Unaveraged, it is under 0.002, as in a gap or a very light band, from about −1.38 to −0.73 eV.", "The remaining notes are on the crystal's structure and ground state.", "The lowest calculated mixture of competing phases rests on the fitted energy of Mo, with which that metal's compounds are usually off by 0.1 eV for each of its atoms, and seldom by over 0.3. Alloys and other metal-rich compounds of Mo are left out in r²SCAN+U, and one of them might lower the mixture.", "The Mo ions lie on a symmetry axis and, by a rough count from the net moment, may have their d level partly filled. Uniform strains that split it led to no clearly lower state, but no run started from a Jahn–Teller distortion that alternates from ion to ion. So r²SCAN+U could have missed a gap that needs such a distortion, or an order of the orbitals or charges.", "The electrons with a U may settle in several states, and this is the lowest that a search found in this cell.", "The ground state's Fermi level lies about 0.8 eV above a gap of about 0.6 eV, with 1 electron between them for every 15 atoms.", "The crystal comes out as a metal with its U, which suits insulators: a U favours moments, and an order of charges or orbitals that would open a gap can be missed."]}, "run_times": {"this_property": ["Our DFT code, r²SCAN+U single point with density of states, 2 runs (15 atoms, 245 k-points, 1,690-point k-mesh for the density of states, spin-polarised): 52 to 53 s each on 16 vCPUs (AMD EPYC).", "Of these, the runs added for the analysis of the shells (methods run: r²SCAN+U) used 14 vCPU-minutes.", "Of these, the runs added for the analysis of the Fermi level (methods run: r²SCAN+U) used 14 vCPU-minutes.", "A calculation may also rest on runs that weren't added for it."]}}